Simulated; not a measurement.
{"formula": "Ba3CoRu2O9", "space_group": "P-3m1", "property": "effective masses", "method": {"name": "r²SCAN+U without spin–orbit coupling or phonons, as the bare bands' conductivity masses, averaged over each edge's carriers at 300 K", "program": "The DFT code and BoltzTraP2 26.3.1"}, "notes": ["A carrier's mass is the harmonic mean over directions.", "The distance to the next band is the least at one k-point, among the states within 0.1 eV of the edge.", "The masses are averaged over magnetic domains.", "The moments are held in their order, which a real crystal may have lost at 300 K. Another order, even of nearly the same energy, can halve or double a heavy mass.", "Values are capped at 50 mₑ. A heavier mass is only rough, and the interpolation's noise can make it far too light.", "These masses can depend strongly on the U, and with the same U two codes differed by a quarter in one of our tests. Real carriers in such a crystal may hop as small polarons, which are left out.", "The remaining notes are on the crystal's structure and ground state.", "r²SCAN+U can choose the wrong magnetic order, or give one to a crystal that really has none."], "caution": "Some of these results are doubtful; see the notes after them.", "structure": {"cell": {"a": 5.693, "c": 6.98}, "sites": [["Ba", "1a", 0, 0, 0], ["Ba", "2d", "1/3", "2/3", 0.3363], ["Co", "1b", 0, 0, 0.5], ["Ru", "2d", "1/3", "2/3", 0.8309], ["O", "3e", 0.5, 0, 0], ["O", "6i", 0.1731, 0.8269, 0.6756]], "relaxed_in": "r²SCAN+U (U = 2.3 eV on Co)", "starting_structure": "a calculated one from the Alexandria database"}, "values": {"electron_mass_mₑ": 12, "electron_masses_by_direction_mₑ": {"in the ab plane": 8.5, "along c": "over 50"}, "electron_density_of_states_mass_mₑ": 13, "effective_density_of_conduction_states_at_300_K_per_cm3": 1.1e+21, "distance_to_the_next_conduction_band_of_its_spin_eV": 0.07, "hole_mass_mₑ": 5.3, "hole_masses_by_direction_mₑ": {"in the ab plane": 3.8, "along c": 24}, "hole_density_of_states_mass_mₑ": 9.6, "effective_density_of_valence_states_at_300_K_per_cm3": 7.5e+20, "distance_to_the_next_valence_band_of_its_spin_eV": 0.0}, "ground_state": {"method": "r²SCAN+U", "program": "dft", "energy_above_hull_meV_per_atom": 10, "magnetic_order": "antiferromagnetic"}, "notes_on_the_results": {"notes": ["Electrons: 8.47 mₑ in the ab plane and 180 along c, with a harmonic mean of 12.4. Their density-of-states mass, with all bands and valleys, is 12.7 mₑ. At the edge's own wavevector, the next band of its spin lies 0.19 eV higher. Among the states within 0.1 eV of the edge, that vertical distance falls to about 0.07 eV.", "HSE06 puts a band edge in another valley, so the masses may differ from these.", "The gap of these bands, 1.15 eV, is well under HSE06's, 2.03, but HSE06 can overstate the gaps of such compounds, so either may be the nearer.", "The magnetic cell is twice as large as the crystal's primitive cell. That folds the bands, so the next band can be the same one, brought from another wavevector.", "The remaining notes are on the crystal's structure and ground state.", "The crystal lies 10 meV per atom above another structure of this formula, one from the Materials Project in space group P6_3/mmc.", "The crystal has moments on Ru, which has no U, and in our tests on such compounds the gap in r²SCAN+U was typically a third of HSE06's.", "The ground state leaves out spin–orbit coupling, which is strong on Ru, and can change or remove the moments, and with them the order and any gap."], "on_the_method": {"known_error": "We have no test on magnets or on bands as narrow as its electrons' and holes', whose masses depend strongly on the functional and the U, and whose real carriers often hop as small polarons."}}, "run_times": {"this_property": ["r²SCAN+U single point with band energies, 6 runs (30 atoms, 120 k-points, spin-polarised): from 44 s (bands at 43 k-points) to 4.0 min (bands at 320 k-points) on 16 vCPUs, summing to 11 min.", "BoltzTraP2, band interpolation and Boltzmann transport (30 atoms, 24 bands, 563 irreducible k-points): 10 s on 4 vCPUs (AMD EPYC).", "Together these used 2.9 vCPU-hours."]}}